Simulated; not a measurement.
{"formula": "ScAg3In", "space_group": "Cmcm", "property": "orbital make-up of the electronic states", "method": {"name": "r²SCAN, with Löwdin's projections of the states", "program": "our DFT code", "known_error": "In our tests on 61 crystals, our DFT code and VASP agreed within 0.05 eV on a centre and 1 point on a share nine times in ten, but another choice of orbitals often changes a share by 10 to 60% of itself, and typically moves a centre by 0.1 eV, or by 0.3 for an early metal's d and 0.7 for a metal's p."}, "notes": ["Our DFT code projects the states on free atoms' orbitals, made orthogonal by Löwdin's method, and our own script averages over energy, so counts and shares are approximate.", "A shell's centre is the mean energy of the middle 80% of its filled states, over all its element's atoms, and its marks are the means around their 10% and 90% points. Its count includes its share of the bonds, so a formally empty shell has one too.", "Energies are from the Fermi level, and states are counted down to −12 eV, or −17 for Sc 3d, In 5s and In 5p. A shell may have gaps between its marks, so its centre is a mean and needn't be a level. Weight in a distant band can pull a mark far out, and the centre too.", "Densities of states are of both spins, and are converged to about 5%, except beside narrow peaks and in dips. Those at the Fermi level are averaged over about 0.1 eV, so beside a steep edge they take in its tail.", "The rest of the states lies in shells that aren't named, such as most elements' outer s, or in no orbital, as between the atoms. Most metals' empty p shells aren't projected on, so their neighbours' counts and shares take in part of that weight.", "The d shell of Sc is wide enough to take in part of the neighbours' states, so its weight in the filled states and at the Fermi level can be too high.", "These states are calculated without spin–orbit coupling, which would split In 5p."], "structure": {"cell": {"a": 4.895, "b": 15.654, "c": 4.891}, "sites": [["Sc", "4c", 0, 0.1464, 0.25], ["Ag", "4c", 0, 0.5454, 0.25], ["Ag", "4c", 0, 0.7507, 0.25], ["Ag", "4c", 0, 0.9525, 0.25], ["In", "4c", 0, 0.3512, 0.25]], "relaxed_in": "r²SCAN", "starting_structure": "a calculated one from the Alexandria database"}, "values": {"filled_shells": {"Sc 3d": {"electrons_per_atom": 1.9, "centre_eV": -2.02, "lower_mark_eV": -6.0, "upper_mark_eV": -0.3}, "Ag 4d": {"electrons_per_atom": 9.8, "centre_eV": -5.37, "lower_mark_eV": -6.2, "upper_mark_eV": -4.3}, "In 5s": {"electrons_per_atom": 1.3, "centre_eV": -6.34, "lower_mark_eV": -8.2, "upper_mark_eV": -2.1}, "In 5p": {"electrons_per_atom": 2.9, "centre_eV": -2.97, "lower_mark_eV": -6.2, "upper_mark_eV": -0.6}}, "states_at_the_fermi_level_per_eV_per_atom": 0.27, "mean_states_per_eV_per_atom_in_ranges_from_the_fermi_level": {"−1.5 to 0 eV": 0.38, "−0.3 to 0 eV": 0.32, "0 to 0.3 eV": 0.3, "0 to 1.5 eV": 0.48}, "shares_at_the_fermi_level_percent": {"Sc 3d": 50, "In 5p": 18, "Ag 4d": 7, "In 5s": 2, "the rest": 24}, "states_at_the_fermi_level_per_eV_per_atom_of_its_element": {"Sc 3d": 0.66, "Ag 4d": 0.031, "In 5s": 0.021, "In 5p": 0.24}}, "ground_state": {"method": "r²SCAN", "program": "our DFT code", "energy_above_hull_meV_per_atom": 33, "magnetic_order": "none"}, "notes_on_the_results": {"notes": ["Within 1.5 eV of the Fermi level the density of states, per eV and atom and averaged over about 0.1 eV, is highest (1.54) at the upper end of that range. Within 1.5 eV of the Fermi level it is lowest (0.27) at the Fermi level."]}, "run_times": {"this_property": ["Our DFT code, r²SCAN single point with density of states (10 atoms, 448 k-points, 14×14×14 k-mesh for the density of states): 39 s on 16 vCPUs (AMD EPYC)."]}}